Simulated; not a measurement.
{"step": "AlH(Cp)* → AlH* + (Cp)*", "abbreviations": {"Cp": "cyclopentadienyl, C5H5"}, "face": "η₂-CuAl(001)", "about": "Part of a network of reactions for the thermal atomic layer deposition of CuAl on itself. The slab was cut from the crystal at rev-vdW-DF2's lattice (a = 12.064, b = 4.085, c = 6.914 Å), and is 11.3 Å thick, with its lowest 70% of atoms held and Al and Cu outermost. That cell is monoclinic, with β = 124.9°. In rev-vdW-DF2 it had the lowest surface energy of 43 endings of 6 low-index faces that aren't polar, each in its smallest cell, at chemical potentials midway between those of the film's equilibria with its two neighbouring solids. In rev-vdW-DF2's tests of this slab with Cl, CO and an adatom, a finer k-mesh than the energies' moved an energy of adsorption by up to 0.02 eV (1.6%), a wider cell (where the site was the same) by 0.01 eV (1.1%), and more held layers by 0.05 eV (3.6%), where the percentages are of those energies' mean size. The film is taken to be this form of the crystal, though it may grow in another, or be amorphous.", "method": "Plane-wave PAW DFT in our DFT code. rev-vdW-DF2 made the structures and vibrations, from starts that learned potentials proposed, and r²SCAN+rVV10, optB88-vdW and RPBE are single points on those structures. optB88-vdW is close kin to rev-vdW-DF2, so their agreement shows little, and RPBE has no dispersion, so it binds large fragments too weakly. A star marks what is adsorbed. Each fragment is alone in its cell on a clean face, where a film that grows is crowded and rough. Energies are electronic, with no zero-point energy unless they say so. The slab is Al60Cu55, with its lowest 80 atoms held, in a cell of 1.23 nm² by 27.5 Å, with a dipole correction. Its k-mesh is 2×2 shifted for structures and 3×3 shifted for energies, which are extrapolated from a Gaussian smearing of 0.2 eV. Each energy had a search for lower electronic states. rev-vdW-DF2's also tested for a magnet, and the other methods have spin only where it found one. Wavenumbers are with the slab held still, so by the reduced mass the stretch of a bond to one of its atoms is too low, by up to about half where that atom is much the lighter. Reactants and products are each at their lowest found, and apart, from runs that aren't among those timed here. Atoms count as bonded within 1.22 times the sum of their covalent radii plus 0.1 Å, and hollows of different stacking aren't told apart.", "search": "The learned potential PET-MAD began 32 scans, and refined the lowest, which it also tried at 24 other places. Another learned potential climbed from 32 copies of the lowest tops. DFT tried 4 of the lowest paths, and a lower one may exist. Moves between sites and conformers are taken to be faster than the step. One calculator jumped between all these structures, which is the likely cause of any warning on its trajectory's energy.", "known_errors": ["Against 15 barriers of small molecules on Ru, Rh, Ir and NiAl, derived from measurements (three are those of functionals that match molecular beams, one of them RPBE), the mean absolute error was 0.41 eV (46% of the mean size) in rev-vdW-DF2, 0.50 (55%) in r²SCAN+rVV10, 0.35 (39%) in optB88-vdW and 0.16 (18%) in RPBE. On average rev-vdW-DF2 put the 7 from the gas 0.56 eV (77%) too low, the 5 splittings on the surface 0.29 eV (31%) too low and the 3 recombinations 0.28 eV (22%) too high. In rev-vdW-DF2, 29 differences between them of over 0.2 eV (0.87 on average) were 58% off, and 86% had the right sign. So rev-vdW-DF2 missed our pass mark (0.2 eV and 25%, with differences under 50% off and 85% right in sign). RPBE met it. Trends between faces are barely tested. No measured case had a halogen, a precursor or a large ligand, or was on Mo or a silicide.", "In all 26 whole reactions that were checked against tabulated enthalpies (of metal halides, carbonyls and RuO₄), all four methods put the way from the gaseous precursor to the film too far uphill, by a mean 1.6 to 1.9 eV a molecule (47% to 57% of the mean size). Their spread doesn't show this error, and how it's shared among the steps is unknown.", "A random 162 steps were searched again on PET-MAD alone, about three times as hard and from another seed. In rev-vdW-DF2 its top was over 0.1 eV lower (about 14% of a typical barrier) in 24, and that much higher in 11. Only 10 of the lower ones were converged saddles that lead to the products, and those were at most 0.5 eV lower.", "As a test of the program alone, VASP made r²SCAN+rVV10 single points on the same structures for 1099 steps of smaller fragments without spin. Its barriers differed from our DFT code's by a mean 0.004 eV (0.6% of their mean size), and by at most 0.03."], "outcome": "The top is a saddle that was converged on DFT's forces, with a negative curvature along its mode. DFT relaxations from its two sides gave the structures before and after it. Those could stop at 0.05 eV/Å, so either may be a shelf and no true minimum.", "top_above_the_reactants_eV": {"rev-vdW-DF2": 0.28, "r²SCAN+rVV10": 0.31, "optB88-vdW": 0.3, "RPBE": 0.44, "range": "0.16 eV, 48% of their mean size (0.03 eV without RPBE)"}, "reaction_energy_eV": {"rev-vdW-DF2": -0.33, "r²SCAN+rVV10": -0.23, "optB88-vdW": -0.34, "RPBE": -0.07, "range": "0.27 eV, 111% of their mean size (0.11 eV without RPBE)", "signs": "agree"}, "rates": {"about": "By transition-state theory, at kT/h over the highest in free energy of the top and the two sides, with no tunnelling, diffusion or count of equivalent paths. Where two fragments meet, a constant is per site, and is to be multiplied by both coverages. The adsorbate's atoms vibrate harmonically on a rigid slab, with imaginary modes and those under 50 cm⁻¹ raised to that, which understates the entropy of what is loosely bound.", "°C": [200, 300, 400], "forward": {"rev-vdW-DF2_zero_point_change_to_the_top_eV": -0.04, "rev-vdW-DF2_prefactor_over_the_top_at_300_°C_per_s": "1.1e+12", "log10_rate_constant_per_s": {"rev-vdW-DF2": [9.4, 9.9, 10.2], "r²SCAN+rVV10": [9.1, 9.7, 10.0], "optB88-vdW": [9.2, 9.7, 10.1], "RPBE": [7.7, 8.5, 9.0], "range": [1.7, 1.4, 1.2], "range_without_RPBE": [0.3, 0.2, 0.2]}}, "backward": {"rev-vdW-DF2_zero_point_change_to_the_top_eV": -0.02, "rev-vdW-DF2_prefactor_over_the_top_at_300_°C_per_s": "2.5e+12", "log10_rate_constant_per_s": {"rev-vdW-DF2": [6.1, 7.2, 8.0], "r²SCAN+rVV10": [6.8, 7.8, 8.5], "optB88-vdW": [5.8, 6.9, 7.8], "RPBE": [7.1, 8.1, 8.7], "range": [1.3, 1.2, 0.9], "range_without_RPBE": [1.0, 0.9, 0.7]}}}, "in_rev-vdW-DF2": {"apart": {"AlH(Cp)*": "Al to 3 Al and 2 Cu; H to 1 Al", "AlH*": "Al to 3 Al and 2 Cu; H to 1 Al", "(Cp)*": "C to 1 Al"}, "along_the_path": {"before": {"eV_against_the_top_on_the_structures_mesh": -0.2, "parting_Al1–C2_Å": 2.08, "bonded": "Al to 3 Al and 2 Cu; H to 1 Al"}, "top": {"eV_against_the_top_on_the_structures_mesh": 0.0, "parting_Al1–C2_Å": 2.55, "bonded": "Al to 3 Al and 2 Cu; C to 1 Al; H to 1 Al"}, "after": {"eV_against_the_top_on_the_structures_mesh": -0.09, "parting_Al1–C2_Å": 3.45, "bonded": "Al to 3 Al and 2 Cu; C to 1 Al; H to 1 Al"}}, "at_the_top": {"bonds_to_the_slab_Å": {"Al1–Al(s)": [2.66, 2.7, 2.72], "Al1–Cu(s)": [2.69, 2.77], "C8–Al(s)": [2.26], "H12–Al(s)": [1.76]}, "own_bonds_Å": {"Al1–C2": 2.55, "C2–C4": 1.44, "C4–C6": 1.39, "C6–C8": 1.45, "C2–C10": 1.41, "C8–C10": 1.43, "Al1–H12": 1.76}, "bader_charge_e": -0.75, "bader_charges_e": {"Al1": 0.73, "C2": -0.24, "C4": -0.06, "C6": -0.07, "C8": -0.4, "C10": -0.06}, "work_function_eV": {"clean": 4.09, "with_it": 3.98}, "d_band_centre_of_the_bonded_atoms_when_clean_eV": -3.59, "largest_move_of_a_slab_atom_Å": 0.45, "wavenumbers_cm-1": "40i 56 77 124 164 177 200 204 216 562 573 588 669 698 734 798 815 837 863 973 986 1029 1051 1097 1139 1192 1229 1315 1344 1390 1438 3034 3069 3111 3129 3132", "structure_Å": "Al1 0.00 0.00 1.51; C2 -1.48 -1.16 3.23; H3 -0.54 -1.04 3.79; C4 -2.61 -0.28 3.29; H5 -2.60 0.74 3.66; C6 -3.72 -0.96 2.81; H7 -4.73 -0.56 2.75; C8 -3.31 -2.28 2.38; H9 -3.98 -3.15 2.37; C10 -1.92 -2.39 2.69; H11 -1.32 -3.30 2.62; H12 1.37 -1.09 1.73; Cu(s) 0.12 -0.03 -1.26; Al(s) 1.22 1.98 0.22; Cu(s) -1.01 -1.89 -0.11; Al(s) 1.51 -1.78 0.11; Al(s) -2.14 0.30 -0.11; Al(s) -3.50 -2.13 0.14"}}, "run_times": ["a search for a fragment's poses with the learned potential PET-MAD (127 atoms): 920 s on 16 vCPUs (Intel Xeon).", "a search for a step's saddles with the learned potential PET-MAD (127 atoms): 3,584 s on 16 vCPUs (AMD EPYC).", "rev-vdW-DF2 search for a saddle and its ends in our DFT code, with the learned potential PET-MAD choosing the steps, 2 runs (127 atoms): 2,140 to 4,750 s each on 16 vCPUs (Intel Xeon).", "rev-vdW-DF2 relaxation of a slab in our DFT code (115 atoms): 109 s on 16 vCPUs (Intel Xeon).", "rev-vdW-DF2 single point on a slab in our DFT code, with a search for lower electronic states, 3 runs (115 to 127 atoms): 61 to 757 s each on 16 vCPUs (Intel Xeon).", "r²SCAN+rVV10 single point on a slab in our DFT code, with a search for lower electronic states, 2 runs (115 to 127 atoms): 171 to 922 s each on 16 vCPUs (AMD EPYC, Intel Xeon).", "optB88-vdW single point on a slab in our DFT code, with a search for lower electronic states, 2 runs (115 to 127 atoms): 265 to 266 s each on 16 vCPUs (Intel Xeon).", "RPBE single point on a slab in our DFT code, with a search for lower electronic states, 2 runs (115 to 127 atoms): 43 to 81 s each on 16 vCPUs (AMD EPYC, Intel Xeon).", "searches for saddles and their ends with a learned potential, and not DFT (127 atoms): 21 s on one shared H100.", "rev-vdW-DF2 force constants of an adsorbate by finite differences in our DFT code, 2 runs (127 atoms): 738 to 1,603 s each on 16 vCPUs (AMD EPYC, Intel Xeon)."]}